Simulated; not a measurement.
{"formula": "AgSbTe", "space_group": "C2/m", "property": "Bader charges", "method": {"name": "r²SCAN+rVV10, with Bader's analysis of the density", "program": "our DFT code", "known_error": "In our tests on over 100 crystals, our DFT code's and VASP's mean charges of an element differed by 0.01 e in the median, and by about 0.3 e at most, in perchlorates, where our DFT code's match a calculation with all the electrons."}, "notes": ["A Bader charge is not an oxidation state: in a salt it's usually smaller, and in an alloy it also counts how the atoms share the space.", "Our own script averages the atoms' charges, and gives any maximum of the density on a bond between two like atoms of a non-metal or metalloid to those atoms.", "Electrons between the atoms, as in an electride, count as an atom's unless the density has a maximum there.", "The values leave out spin–orbit coupling."], "structure": {"cell": {"a": 12.589, "b": 4.11, "c": 7.917, "beta": 128.73}, "sites": [["Ag", "4i", 0.2423, 0, 0.235], ["Sb", "4i", 0.1184, 0, 0.4236], ["Te", "4i", 0.4113, 0, 0.1244]], "relaxed_in": "r²SCAN+rVV10", "starting_structure": "a calculated one from the Alexandria database"}, "values": {"mean_charges_e": {"Ag": 0.0, "Sb": 0.27, "Te": -0.26}, "mean_basin_volumes_Å3": {"Ag": 21.1, "Sb": 27.0, "Te": 31.8}}, "ground_state": {"method": "r²SCAN+rVV10", "program": "our DFT code", "energy_above_hull_meV_per_atom": 82, "magnetic_order": "none"}, "run_times": {"this_property": ["Our DFT code, r²SCAN+rVV10 single point with Bader charges (6 atoms, 540 k-points): 10 s on 16 vCPUs (AMD EPYC)."]}}